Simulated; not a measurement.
{"formula": "Ag2Ge3Br8", "space_group": "C2/m", "property": "effective masses", "method": {"name": "r²SCAN+rVV10 without spin–orbit coupling or phonons, as the bare bands' conductivity masses, averaged over each edge's carriers at 300 K", "program": "The DFT code and BoltzTraP2 26.3.1", "known_error": "In our tests against HSE06 with spin–orbit coupling, r²SCAN's mean masses were 8% off for the electrons of 12 semiconductors and 13% off for the holes of nine, which were mostly too light."}, "notes": ["A carrier's mass is the harmonic mean over directions.", "The distance to the next band is the least at one k-point, among the states within 0.1 eV of the edge.", "Coordinates of k are in the reciprocal axes of the conventional cell.", "The remaining notes are on the crystal's structure and ground state.", "r²SCAN+rVV10 puts Cu's and Ag's filled d levels too high, so such a compound's gap is typically 1 to 2 eV too narrow, and can close."], "caution": "The crystal's structure or ground state is in some doubt; see the notes after the results.", "structure": {"cell": {"a": 13.901, "b": 7.996, "c": 6.914, "beta": 110.13}, "sites": [["Ag", "4i", 0.2448, 0, 0.4925], ["Ge", "2a", 0, 0, 0], ["Ge", "4h", 0, 0.2616, 0.5], ["Br", "4i", 0.1297, 0, 0.7689], ["Br", "4i", 0.3801, 0, 0.2593], ["Br", "8j", 0.1215, 0.2534, 0.2475]], "relaxed_in": "r²SCAN+rVV10", "starting_structure": "a calculated one from the Alexandria database"}, "values": {"electron_mass_mₑ": 0.44, "electron_masses_by_direction_mₑ": {"along b": 0.33, "along a": 0.35, "normal to the ab plane": 1.2}, "electron_density_of_states_mass_mₑ": 0.77, "effective_density_of_conduction_states_at_300_K_per_cm3": 1.7e+19, "conduction_bottom_at": "near k = (0, 0, 0.22)", "distance_to_the_next_conduction_band_eV": 0.29, "hole_mass_mₑ": 0.8, "hole_masses_by_direction_mₑ": {"at 4° from a": 0.6, "along b": 0.68, "at 4° from the normal to the ab plane": 1.6}, "hole_density_of_states_mass_mₑ": 1.3, "effective_density_of_valence_states_at_300_K_per_cm3": 3.8e+19, "valence_top_at": "near k = (1, 0.3, 0)", "distance_to_the_next_valence_band_eV": 0.41}, "ground_state": {"method": "r²SCAN+rVV10", "program": "dft", "energy_above_hull_meV_per_atom": 20, "magnetic_order": "none"}, "notes_on_the_results": {"notes": ["The remaining notes are on the crystal's structure and ground state.", "The crystal's relaxation moved far from the starting structure."]}, "run_times": {"this_property": ["r²SCAN+rVV10 single point with band energies, 6 runs (13 atoms, 30 k-points): from 6 s (bands at 50 k-points) to 23 s (bands at 241 k-points) on 16 vCPUs (Intel Xeon), summing to 90 s.", "r²SCAN+rVV10 single point with band energies (13 atoms, 30 k-points, bands at 1 k-point): 14 s on 4 vCPUs (Intel Xeon).", "BoltzTraP2, band interpolation and Boltzmann transport (13 atoms, 4 bands, 638 irreducible k-points): 23 s on 4 vCPUs (Intel Xeon).", "Together these used 26 vCPU-minutes."]}}